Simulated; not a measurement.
{"formula": "Na4PaO5", "space_group": "I4/m", "property": "orbital make-up of the electronic states", "method": {"name": "r²SCAN, with Löwdin's projections of the states", "program": "our DFT code", "known_error": "In our tests on 61 crystals, our DFT code and VASP agreed within 0.05 eV on a centre and 1 point on a share nine times in ten, but another choice of orbitals often changes a share by 10 to 60% of itself, and typically moves a centre by 0.1 eV, or by 0.3 for an early metal's d and 0.7 for a metal's p."}, "notes": ["Our DFT code projects the states on free atoms' orbitals, made orthogonal by Löwdin's method, and our own script averages over energy, so counts and shares are approximate.", "A shell's centre is the mean energy of the middle 80% of its filled states, over all its element's atoms, and its marks are the means around their 10% and 90% points. Its count includes its share of the bonds, so a formally empty shell has one too.", "What a shell has below the lowest energy that is counted, as in the 2s bands of N, O and F, is left out, so its count can be short.", "Energies are from the Fermi level, and states are counted down to −12 eV. A shell may have gaps between its marks, so its centre is a mean and needn't be a level. Weight in a distant band can pull a mark far out, and the centre too.", "In reality the 5f states of Pa are much changed by spin–orbit coupling and by correlation, which are left out, so their figures are only a rough guide.", "Densities of states are of both spins, and are converged to about 5%, except beside narrow peaks and in dips. Those at the Fermi level are averaged over about 0.1 eV, so beside a steep edge they take in its tail.", "The rest of the states lies in shells that aren't named, such as most elements' outer s, or in no orbital, as between the atoms. Most metals' empty p shells aren't projected on, so their neighbours' counts and shares take in part of that weight.", "The d shell of Pa is wide enough to take in part of the neighbours' states, so its weight in the filled states and at the Fermi level can be too high.", "The remaining notes are on the crystal's structure and ground state.", "Few compounds of Pa have been made, so a missing competing phase is likelier than usual.", "Without a U, r²SCAN can turn an insulating oxide or halide with moments into a metal.", "r²SCAN can give a metal moments that are too large, or that the real one lacks, and can choose the wrong order."], "caution": "The crystal's structure or ground state is in some doubt; see the notes after the results.", "structure": {"cell": {"a": 7.523, "c": 4.681}, "sites": [["Na", "8h", 0.1939, 0.4066, 0], ["Pa", "2a", 0, 0, 0], ["O", "2b", 0, 0, 0.5], ["O", "8h", 0.0829, 0.7349, 0]], "relaxed_in": "r²SCAN", "starting_structure": "a calculated one from the Alexandria database"}, "values": {"filled_shells": {"Pa 6d": {"electrons_per_atom": 1.7, "centre_eV": -2.76, "lower_mark_eV": -3.3, "upper_mark_eV": -1.9}, "Pa 5f": {"electrons_per_atom": 1.6, "centre_eV": -1.52, "lower_mark_eV": -2.3, "upper_mark_eV": -0.4}, "O 2p": {"electrons_per_atom": 4.8, "centre_eV": -1.69, "lower_mark_eV": -3.0, "upper_mark_eV": -0.5}}, "states_at_the_fermi_level_per_eV_per_atom": 0.51, "mean_states_per_eV_per_atom_in_ranges_from_the_fermi_level": {"−1.5 to 0 eV": 0.76, "−0.3 to 0 eV": 0.37, "0 to 0.3 eV": 0.34, "0 to 1.5 eV": 0.068}, "shares_at_the_fermi_level_percent": {"O 2p": 79, "Pa 5f": 11, "the rest": 10}, "states_at_the_fermi_level_per_eV_per_atom_of_its_element": {"Pa 6d": 0.01, "Pa 5f": 0.56, "O 2p": 0.8}}, "ground_state": {"method": "r²SCAN", "program": "our DFT code", "energy_above_hull_meV_per_atom": 40, "magnetic_order": "ferromagnetic"}, "notes_on_the_results": {"notes": ["Within 1.5 eV of the Fermi level the density of states, per eV and atom and averaged over about 0.1 eV, is highest (1.30) at the lower end of that range. Within 1.5 eV of the Fermi level it is lowest (0.000) at the upper end of that range.", "The remaining notes are on the crystal's structure and ground state.", "Spin–orbit coupling takes the ground state's density of states at the Fermi level from 0.51 to 0.24 per eV per atom. So large a change may come from a sharp peak, and is then unreliable."]}, "run_times": {"this_property": ["Our DFT code, r²SCAN single point with density of states (10 atoms, 9×9×9 k-mesh, 17×17×17 k-mesh for the density of states, spin-polarised): 81 s on 16 vCPUs (Intel Xeon)."]}}